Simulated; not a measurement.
{"formula": "RbAgPtCl6", "space_group": "P312", "property": "electric field gradients and quadrupole couplings", "method": {"name": "r²SCAN+rVV10", "program": "dft", "known_error": "In our tests on 74 crystals, 83 quadrupole couplings of various elements lay typically 10% from the measured ones, and within 25% four times in five, though small ones can be far off."}, "notes": ["The gradients are for atoms at rest. Vzz is the tensor's principal value of largest size. A coupling is the size of eQVzz/h, for the isotope's tabulated quadrupole moment Q (Stone, IAEA, INDC(NDS)-0833, 2021).", "Spin–orbit coupling is left out, which can move the gradients at and beside Pt. In our tests it moved some heavy elements' by next to nothing, and Bi's in Bi₂Se₃ by over half.", "The remaining notes are on the crystal's structure and ground state.", "r²SCAN+rVV10 puts Cu's and Ag's filled d levels too high, so such a compound's gap is typically 1 to 2 eV too narrow, and can close."], "values": {"sites": {"Rb": {"Vzz_1e21_V_per_m2": -2.58, "asymmetry": 0.0, "isotope": "87Rb", "quadrupole_coupling_size_MHz": 8.31, "highest_NQR_line_MHz": 4.16}, "Ag": {"Vzz_1e21_V_per_m2": 4.0, "asymmetry": 0.0}, "Pt": {"Vzz_1e21_V_per_m2": null}, "Cl": {"Vzz_1e21_V_per_m2": 26.8, "asymmetry": 0.25, "Vzz_axis": "towards a neighbouring Pt", "isotope": "35Cl", "quadrupole_coupling_size_MHz": 52.9, "highest_NQR_line_MHz": 26.7}}}, "structure": {"cell": {"a": 6.709, "c": 6.82}, "sites": [["Rb", "1a", 0, 0, 0], ["Ag", "1d", "1/3", "2/3", 0.5], ["Pt", "1f", "2/3", "1/3", 0.5], ["Cl", "6l", 0.3892, 0.0446, 0.6976]], "relaxed_in": "r²SCAN+rVV10", "starting_structure": "a calculated one from the Alexandria database"}, "ground_state": {"method": "r²SCAN+rVV10", "program": "dft", "energy_above_hull_meV_per_atom": 87, "magnetic_order": "none"}, "notes_on_the_results": {"notes": ["In 10²¹ V/m², Vzz comes out as +0.48 (asymmetry 0.00) at Pt. That isn't given as a value, since it's what is left of large parts that cancel, on which our codes have disagreed.", "By Löwdin's projections, Cl's p orbital along the axis of Vzz holds 1.52 electrons, and the two across it 1.96 each on average. These counts move charge from anions to cations, so they compare only between sites with like neighbours, and to about 0.03 electron. In our tests such counts followed large changes of a gradient, but not always those of about 10%."]}, "run_times": {"this_property": ["r²SCAN+rVV10 single point with electric field gradients (9 atoms, 150 k-points): 29 s on 4 vCPUs (Intel Xeon).", "r²SCAN+rVV10 single point (9 atoms, 150 k-points): 30 s on 4 vCPUs (Intel Xeon).", "Together these used 3.9 vCPU-minutes."]}}